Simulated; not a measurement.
{"formula": "K6OCl3", "space_group": "R-3c", "property": "magnetic ground state among collinear orders", "method": {"name": "r²SCAN+rVV10", "program": "dft", "known_error": "On insulators without a U in our tests, it told rightly whether a magnet has a net moment or is an antiferromagnet in 124 of 135, missed measured ordered moments by 0.4 μB on average, and gave an order to 9 of 22 that really have none. Its competing phases and elements may have used any of our builds. Put on one zero, their energies agreed within 0.13 meV per atom in nine of ten, but about one magnetic run in fifty ended in another state."}, "notes": ["The moments are spins alone, and a site's is that within a sphere whose radius is about 0.4 of its atom's shortest bond."], "caution": "Some of these results are doubtful; see the notes after them.", "values": {"magnetic_order": "antiferromagnetic", "kind_of_order_is_decided_in_this_method": true, "net_moment_μB_per_formula_unit": 0.0, "site_moments_μB": {"K": [0.01, -0.01]}, "list_of_orders": [{"order": "the ground state's order (spins opposed in none of the K–K pairs at 3.59 Å, all at 3.61 Å, none at 3.71 Å, all at 5.09 Å, none at 5.97 Å and all at 6.15 Å)", "energy_meV_per_magnetic_atom": -4.1}, {"order": "spins opposed in none of the K–K pairs at 3.59 Å, half at 3.61 Å, all at 3.71 Å, half at 5.09 Å, all at 5.97 Å and half at 6.15 Å", "energy_meV_per_magnetic_atom": -3.6}, {"order": "spins opposed in none of the K–K pairs at 3.59 Å, none at 3.61 Å, 2/3 at 3.71 Å, none at 5.09 Å, 2/3 at 5.97 Å and 2/3 at 6.15 Å", "energy_meV_per_magnetic_atom": -3.0}, {"order": "parallel spins", "energy_meV_per_magnetic_atom": 0}]}, "structure": {"cell": {"a": 12.031, "c": 14.658}, "sites": [["K", "36f", 0.027, 0.1841, 0.399], ["O", "6b", 0, 0, 0], ["Cl", "18e", 0.3742, 0, 0.25]], "relaxed_in": "r²SCAN+rVV10", "starting_structure": "a calculated one from the Alexandria database"}, "ground_state": {"method": "r²SCAN+rVV10", "program": "dft", "energy_above_hull_meV_per_atom": 30}, "notes_on_the_results": {"notes": ["By their coarse meshes of k-points, the list's energies can be several meV off.", "Spins are parallel out to 3.59 Å, and opposed in all of the K–K pairs at 3.61 Å and in none at 3.71 Å. Each spin is spread over several atoms or lies between them. The spin density's absolute value adds up to 0.90 μB per formula unit, and the moments within atomic spheres, without their signs, to 0.06. The state that counts as parallel spins has a net moment of 0.99 μB per formula unit.", "This is the lowest state found from 15 collinear starts. The list's distances and energies, per K, are from rougher runs with fewer k-points, on the structure relaxed from parallel spins. With the full k-points, and relaxed only where that promised a gain, this state lies 4.2 meV per K below parallel spins. Relaxing this order promised next to no gain, so its structure is the one to which the parallel start relaxed. Most of the moment lies outside the spheres of the atoms that count as magnetic, so these energies aren't couplings between those atoms' spins. The list leaves out the starts that lost their opposed spins, or that were compared only on other k-points, and some higher states. In the list, the state at 0 is a metal."]}}